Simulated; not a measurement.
{"formula": "K4(CO3)2·3H2O", "space_group": "C2/c", "property": "phonon spectrum", "method": {"name": "harmonic phonons by finite displacements in r²SCAN+rVV10", "program": "The DFT code for the forces and phonopy 4.13 for the interpolation, with our own scripts for the force constants and sums", "known_error": "In our tests of r²SCAN on insulators without moments, the highest optical frequency at Γ, without any longitudinal shift, was typically 1.3% from the measured one (91 crystals) and the entropy at 298 K 1.2% (62), with nine in ten within about 6 and 4%, but one soft polar mode was 30% too low."}, "notes": ["The force constants are from frozen waves at 6 distinct wavevectors, on a superlattice that is at least 14 Å across.", "The LO–TO splitting is from Born charges and ε∞ found by perturbation theory with r²SCAN.", "The optical frequencies at Γ are without the shift of the longitudinal modes.", "The sums over the modes are given whether or not the crystal survives to each temperature, and leave out anharmonicity and thermal expansion.", "An instability between the calculated wavevectors could be missed, as could a weak one to a uniform strain.", "The Debye temperature is that of a Debye spectrum with the same mean frequency, and can lie far from the usual one, which rests on the sound waves.", "The dispersion's lines are in the reciprocal axes of the conventional cell, and run from Γ up to the wave that doubles the primitive cell. A point with * is interpolated, which is least sure for the lowest branches, and can make a real mode imaginary. At ζ = 0 the longitudinal modes have their shift for that direction. Only the lowest and the highest modes are listed, and … stands for the rest.", "Wavevectors q are in the reciprocal axes of the conventional cell. After ≡ comes the shortest equivalent one.", "The remaining notes are on the crystal's structure and ground state.", "The gap in r²SCAN+rVV10 is typically 20 to 30% too narrow, by our tests."], "values": {"has_imaginary_modes": false, "highest_frequency_cm-1": 3391, "optical_frequencies_at_gamma_cm-1": [32, 63, 64, 71, 75, 77, 87, 90, 93, 96, 99, 108, 110, 110, 110, 114, 116, 117, 119, 121, 125, 129, 129, 134, 135, 137, 143, 143, 148, 149, 149, 153, 156, 159, 160, 160, 166, 169, 170, 170, 176, 177, 177, 181, 188, 190, 193, 201, 203, 211, 216, 248, 257, 263, 264, 266, 273, 282, 288, 292, 293, 304, 319, 620, 622, 671, 672, 674, 674, 689, 695, 699, 704, 722, 723, 748, 749, 753, 766, 829, 844, 859, 862, 888, 890, 892, 894, 940, 943, 973, 981, 1000, 1004, 1076, 1076, 1077, 1077, 1372, 1388, 1389, 1404, 1458, 1468, 1474, 1501, 1644, 1647, 1648, 1653, 1715, 1718, 3140, 3147, 3151, 3159, 3247, 3251, 3252, 3254, 3308, 3330, 3346, 3353], "highest_longitudinal_frequency_at_gamma_cm-1": 3391, "frequencies_at_zone_boundary_cm-1": {"q = (1/2, 1/2, 0)": [33, 35, 50, 52, 58, 64, 86, 88, 89, 90, 93, 95, 98, 98, 102, 105, 107, 113, 114, 114, 116, 118, 122, 122, 129, 130, 134, 134, 135, 139, 143, 144, 144, 150, 154, 154, 155, 160, 163, 164, 165, 170, 173, 173, 180, 181, 184, 186, 197, 204, 207, 208, 213, 214, 254, 258, 260, 264, 272, 275, 283, 290, 295, 300, 310, 319, 620, 622, 672, 672, 674, 674, 690, 692, 701, 702, 721, 723, 751, 753, 758, 761, 833, 843, 856, 862, 890, 891, 894, 894, 936, 949, 975, 977, 999, 1005, 1076, 1076, 1077, 1078, 1376, 1387, 1395, 1408, 1457, 1464, 1492, 1522, 1643, 1647, 1651, 1652, 1718, 1718, 3142, 3152, 3154, 3161, 3246, 3255, 3256, 3260, 3315, 3331, 3352, 3365], "q = (1, 0, 0) ≡ (0, 1, 0)": [35, 36, 58, 67, 68, 78, 79, 83, 88, 89, 92, 98, 99, 100, 102, 111, 111, 112, 115, 117, 118, 119, 122, 124, 126, 131, 131, 134, 137, 138, 142, 143, 143, 150, 152, 153, 155, 156, 161, 169, 170, 174, 174, 175, 176, 178, 183, 188, 189, 190, 201, 202, 211, 219, 255, 257, 263, 263, 270, 275, 286, 290, 297, 301, 313, 319, 620, 622, 671, 672, 673, 675, 690, 691, 700, 703, 722, 724, 750, 751, 760, 766, 830, 842, 857, 864, 889, 890, 892, 897, 940, 948, 973, 978, 1001, 1004, 1076, 1076, 1077, 1077, 1372, 1392, 1395, 1406, 1459, 1464, 1474, 1534, 1646, 1647, 1648, 1653, 1718, 1720, 3141, 3147, 3151, 3164, 3245, 3246, 3258, 3276, 3315, 3320, 3352, 3388], "q = (1/2, 1/2, 1/2)": [49, 58, 64, 65, 78, 79, 81, 82, 90, 93, 96, 96, 97, 102, 102, 105, 107, 109, 112, 114, 121, 122, 123, 124, 129, 130, 132, 134, 138, 138, 143, 144, 146, 150, 150, 154, 157, 158, 161, 162, 164, 167, 174, 174, 179, 180, 184, 190, 190, 192, 202, 206, 207, 213, 252, 261, 266, 267, 273, 276, 286, 289, 290, 293, 311, 316, 621, 621, 672, 672, 673, 674, 690, 691, 700, 702, 719, 721, 748, 755, 756, 759, 835, 838, 858, 862, 890, 891, 914, 914, 918, 919, 992, 992, 992, 994, 1076, 1077, 1077, 1078, 1384, 1401, 1403, 1420, 1462, 1474, 1496, 1499, 1644, 1645, 1652, 1652, 1717, 1718, 3149, 3149, 3156, 3159, 3250, 3251, 3252, 3257, 3315, 3321, 3351, 3354], "q = (1, 0, 1/2)": [54, 54, 67, 67, 68, 68, 75, 75, 85, 85, 93, 93, 96, 96, 103, 103, 108, 108, 118, 118, 120, 120, 129, 129, 133, 133, 135, 135, 141, 141, 146, 146, 149, 149, 156, 156, 158, 158, 165, 165, 169, 169, 172, 172, 175, 175, 178, 178, 193, 193, 205, 205, 212, 212, 256, 256, 264, 264, 278, 278, 286, 286, 292, 292, 313, 313, 621, 621, 672, 672, 674, 674, 691, 691, 701, 701, 720, 720, 752, 752, 758, 758, 835, 835, 861, 861, 893, 893, 910, 910, 921, 921, 990, 990, 995, 995, 1077, 1077, 1078, 1078, 1389, 1389, 1407, 1407, 1463, 1463, 1504, 1504, 1646, 1646, 1651, 1651, 1717, 1717, 3144, 3144, 3167, 3167, 3249, 3249, 3254, 3254, 3318, 3318, 3352, 3352], "q = (0, 0, 1/2)": [59, 59, 67, 67, 76, 76, 85, 85, 94, 94, 100, 100, 101, 101, 102, 102, 108, 108, 114, 114, 116, 116, 126, 126, 129, 129, 131, 131, 138, 138, 141, 141, 145, 145, 151, 151, 160, 160, 163, 163, 168, 168, 175, 175, 178, 178, 186, 186, 191, 191, 202, 202, 211, 211, 255, 255, 268, 268, 273, 273, 286, 286, 291, 291, 314, 314, 621, 621, 672, 672, 673, 673, 690, 690, 701, 701, 721, 721, 750, 750, 756, 756, 837, 837, 862, 862, 892, 892, 908, 908, 922, 922, 991, 991, 995, 995, 1076, 1076, 1078, 1078, 1382, 1382, 1436, 1436, 1470, 1470, 1490, 1490, 1645, 1645, 1651, 1651, 1717, 1717, 3144, 3144, 3160, 3160, 3246, 3246, 3257, 3257, 3321, 3321, 3351, 3351]}, "dispersion_cm-1": {"(ζ, 0, 0)": {"ζ = 0": [0, 0, 0, 35, 63, 65, 71, 75, 77, 87, 90, 94, 96, 99, 108, 110, 110, "…", 3254, 3321, 3330, 3346, 3353], "ζ = 1/2*": [34, 44, 51, 57, 63, 66, 71, 76, 89, 91, 92, 96, 96, 101, 103, "…", 3261, 3320, 3324, 3352, 3363], "ζ = 1": [35, 36, 58, 67, 68, 79, 79, 83, 88, 89, 92, 98, 99, 100, 102, "…", 3276, 3315, 3320, 3352, 3388]}, "(0, ζ, 0)": {"ζ = 0": [0, 0, 0, 32, 63, 64, 71, 75, 78, 87, 90, 93, 96, 99, 108, 110, 110, 110, "…", 3278, 3308, 3330, 3353, 3391], "ζ = 1/2*": [25, 34, 36, 56, 63, 71, 75, 78, 79, 86, 93, 95, 97, 101, 104, "…", 3277, 3311, 3326, 3353, 3390], "ζ = 1": [35, 36, 58, 67, 68, 79, 79, 83, 88, 89, 92, 98, 99, 100, 102, "…", 3276, 3315, 3320, 3352, 3388]}, "(0, 0, ζ)": {"ζ = 0": [0, 0, 0, 33, 63, 64, 71, 75, 77, 87, 90, 93, 96, 99, 108, 110, 110, "…", 3254, 3326, 3330, 3346, 3353], "ζ = 1/4*": [34, 37, 51, 66, 70, 76, 76, 79, 83, 86, 90, 99, 100, 102, 105, "…", 3256, 3323, 3327, 3348, 3353], "ζ = 1/2": [59, 59, 67, 67, 76, 76, 85, 85, 95, 95, 100, 100, 101, 101, 102, 102, 108, 108, 114, 114, 116, 116, 126, 126, 129, 129, 131, 131, 138, 138, "…", 3160, 3160, 3246, 3246, 3257, 3257, 3321, 3321, 3351, 3351]}}, "density_of_states": {"bin_width_cm-1": 200, "percent_of_modes": [40, 13, 0, 13, 11, 4, 2, 5, 5, 0, 0, 0, 0, 0, 0, 3, 6]}, "mean_frequency_cm-1": 789, "mean_frequency_by_element_cm-1": {"K": 134, "H": 1693, "C": 995, "O": 431}, "debye_temperature_of_the_mean_frequency_K": 1513, "widest_gap_cm-1": 1419, "branch_groups": [{"branches": 54, "range_cm-1": [0, 231], "kinetic_energy_percent": {"O": 51, "K": 43}}, {"branches": 12, "range_cm-1": [248, 319], "kinetic_energy_percent": {"O": 86}}, {"branches": 2, "range_cm-1": [620, 623], "kinetic_energy_percent": {"H": 98}}, {"branches": 4, "range_cm-1": [671, 676], "kinetic_energy_percent": {"O": 86}}, {"branches": 4, "range_cm-1": [689, 704], "kinetic_energy_percent": {"O": 74, "H": 20}}, {"branches": 2, "range_cm-1": [719, 724], "kinetic_energy_percent": {"H": 53, "O": 41}}, {"branches": 4, "range_cm-1": [748, 766], "kinetic_energy_percent": {"H": 95}}, {"branches": 2, "range_cm-1": [829, 844], "kinetic_energy_percent": {"C": 47, "H": 39, "O": 14}}, {"branches": 2, "range_cm-1": [855, 864], "kinetic_energy_percent": {"C": 60, "H": 23, "O": 17}}, {"branches": 6, "range_cm-1": [887, 949], "kinetic_energy_percent": {"H": 76, "C": 16}}, {"branches": 4, "range_cm-1": [973, 1005], "kinetic_energy_percent": {"H": 94}}, {"branches": 4, "range_cm-1": [1076, 1079], "kinetic_energy_percent": {"O": 97}}, {"branches": 8, "range_cm-1": [1372, 1534], "kinetic_energy_percent": {"C": 72, "O": 27}}, {"branches": 4, "range_cm-1": [1643, 1656], "kinetic_energy_percent": {"H": 94}}, {"branches": 2, "range_cm-1": [1715, 1721], "kinetic_energy_percent": {"H": 93}}, {"branches": 4, "range_cm-1": [3140, 3180], "kinetic_energy_percent": {"H": 93}}, {"branches": 4, "range_cm-1": [3245, 3278], "kinetic_energy_percent": {"H": 94}}, {"branches": 2, "range_cm-1": [3308, 3331], "kinetic_energy_percent": {"H": 92}}, {"branches": 2, "range_cm-1": [3346, 3391], "kinetic_energy_percent": {"H": 95}}], "zero_point_energy_meV_per_atom": 146.7, "vibrational_free_energy_meV_per_atom": {"50 K": 146, "100 K": 144, "200 K": 134, "298 K": 117, "600 K": 38, "1000 K": -111}, "vibrational_entropy_J_per_K_mol_atoms": {"50 K": 1.9, "100 K": 6.3, "200 K": 13.6, "298 K": 18.9, "600 K": 30.6, "1000 K": 40.9}, "isochoric_heat_capacity_J_per_K_mol_atoms": {"50 K": 4.0, "100 K": 8.6, "200 K": 12.3, "298 K": 14.6, "600 K": 18.8, "1000 K": 21.3}, "isochoric_specific_heat_at_298_K_J_per_g_K": 0.925, "mean_on_site_force_constant_N_per_m": {"K": 48, "H": 243, "C": 879, "O": 415}, "rms_displacement_along_one_axis_at_298_K_Å": {"K": 0.134, "H": 0.187, "C": 0.112, "O": 0.158}, "rms_displacement_along_one_axis_at_0_K_Å": {"K": 0.061, "H": 0.134, "C": 0.057, "O": 0.076}, "rms_displacement_by_axis_at_298_K_Å": {"K": {"a": 0.138, "b": 0.143, "c": 0.123}, "H": {"a": 0.205, "b": 0.176, "c": 0.197}, "C": {"a": 0.112, "b": 0.115, "c": 0.112}, "O": {"a": 0.171, "b": 0.148, "c": 0.17}}}, "structure": {"cell": {"a": 11.743, "b": 13.552, "c": 7.032, "beta": 120.51}, "sites": [["K", "4e", 0, 0.1135, 0.25], ["K", "4e", 0, 0.8159, 0.25], ["K", "8f", 0.1448, 0.3506, 0.5434], ["H", "8f", 0.0689, 0.453, 0.8481], ["H", "8f", 0.1771, 0.0275, 0.6287], ["H", "8f", 0.2128, 0.0721, 0.0478], ["C", "8f", 0.1913, 0.3249, 0.1509], ["O", "4e", 0, 0.4998, 0.25], ["O", "8f", 0.1047, 0.2693, 0.1546], ["O", "8f", 0.1478, 0.041, 0.08], ["O", "8f", 0.1748, 0.3566, 0.9643], ["O", "8f", 0.2033, 0.1506, 0.6663]], "relaxed_in": "r²SCAN+rVV10", "starting_structure": "a measured one from the Crystallography Open Database"}, "ground_state": {"method": "r²SCAN+rVV10", "program": "dft", "energy_above_hull_meV_per_atom": 0, "magnetic_order": "none"}, "notes_on_the_results": {"notes": ["The zone's boundary is listed only where a wave doubles the cell. The softest mode there has 48% of its kinetic energy on K and 45% on O."]}, "run_times": {"this_property": ["r²SCAN+rVV10 single point, 293 runs: from 7 s (42 atoms, 32 k-points) to 64 s (84 atoms, 16 k-points) on 16 vCPUs, summing to 1.8 h.", "r²SCAN DFPT permittivity and Born charges with their ground state (42 atoms, 24 k-points, further k-points of its own for the field's response): 17 s on 16 vCPUs (AMD EPYC).", "phonopy, phonon spectrum and thermal properties from given force constants (42 atoms): 39 s on 4 vCPUs (Intel Xeon).", "phonopy, phonon density of states from given force constants (42 atoms): 10 s on 4 vCPUs (Intel Xeon).", "phonopy, phonon dispersion from given force constants (42 atoms): 2 s on 4 vCPUs (Intel Xeon).", "Together these used 29 vCPU-hours."]}}